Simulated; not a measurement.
{"formula": "SrPt4Ga2Al", "space_group": "R-3m", "property": "relaxed structure and formation energy", "method": {"name": "r²SCAN", "program": "our DFT code", "known_error": "On alloys and other crystals with few anions or none in our tests, it missed measured formation enthalpies by 0.05 eV per atom and volumes by 1.5% on average. Its competing phases and elements may have used any of our builds. Put on one zero, their energies agreed within 0.13 meV per atom in nine of ten, but about one magnetic run in fifty ended in another state."}, "notes": ["A learned potential took the relaxation's first steps, and DFT finished it. No distortion of lower symmetry was looked for, except any that an order of spins or orbitals brings, so the crystal may be unstable against one.", "The values with spin–orbit coupling rest on a further run, with no atom moved. All the others leave it out. In our tests on six compounds, our DFT code and VASP differed by 0.01 eV per atom on average in the coupling's effect on the formation energy.", "The hull is built from a list of measured and predicted phases of these elements, in the same method. Most of those were relaxed by a learned potential and then loosely by DFT, which in a few left the potential's cell as it was.", "In our tests the cohesive energies of 22 transition metals missed by 0.4 eV per atom on average, and a compound carries its elements' errors in proportion.", "The states at the Fermi level are averaged over about 0.1 eV.", "A label such as Pt1 counts that element's sites, in the structure's order.", "The formation energy is relative to fcc Sr (ferromagnetic in r²SCAN, unlike the real metal; the moments lower that metal by about 8 meV per Sr atom), fcc Pt, α-Ga and fcc Al.", "Our list of phases has no other structure of this formula, so none was compared."], "structure": {"cell": {"a": 4.283, "c": 27.514}, "sites": [["Sr", "3a", 0, 0, 0], ["Pt", "6c", 0, 0, 0.1387], ["Pt", "6c", 0, 0, 0.4114], ["Ga", "6c", 0, 0, 0.2435], ["Al", "3b", 0, 0, 0.5]], "relaxed_in": "r²SCAN", "before_relaxation": {"source": "a calculated one from the Alexandria database", "space_group": "R-3m", "cell": {"a": 4.321, "c": 27.672}, "sites": [["Sr", "3a", 0, 0, 0], ["Pt", "6c", 0, 0, 0.1387], ["Pt", "6c", 0, 0, 0.4107], ["Ga", "6c", 0, 0, 0.2439], ["Al", "3b", 0, 0, 0.5]]}}, "values": {"formation_energy_eV_per_atom": -0.871, "energy_above_hull_meV_per_atom": 117, "cohesive_energy_eV_per_atom": 5.09, "band_gap_eV": 0.0, "states_at_fermi_level_per_eV_per_atom": 0.41, "unenhanced_sommerfeld_coefficient_mJ_per_K2_per_mol_of_atoms": 0.96, "density_g_per_cm3": 11.79, "volume_Å3_per_atom": 18.22, "magnetic_order": "none", "formation_energy_with_spin_orbit_eV_per_atom": -0.835, "band_gap_with_spin_orbit_eV": 0.0, "states_at_fermi_level_with_spin_orbit_per_eV_per_atom": 0.43, "dimensions_of_bonding": 3, "is_polar": false, "nearest_neighbours_Å": {"Pt–Al": 2.44, "Pt–Ga": 2.49, "Sr–Pt": 3.28}, "neighbours": {"Sr": "6 Pt at 3.28 Å and 6 Ga at 3.50 Å", "Pt1": "3 Al at 2.59 Å, 4 Ga (3 at 2.81 and 1 at 2.88 Å) and 6 Pt (3 at 2.91 and 3 at 2.98 Å)", "Pt2": "1 Al at 2.44 Å, 3 Ga at 2.49 Å, 3 Pt at 2.98 Å and 3 Sr at 3.28 Å", "Ga": "7 Pt (3 at 2.49, 3 at 2.81 and 1 at 2.88 Å), 3 Al at 3.25 Å and 3 Sr at 3.50 Å", "Al": "8 Pt (2 at 2.44 and 6 at 2.59 Å) [cube]"}, "lowest_mixture_of_other_formulas": [{"formula": "SrPt3Ga2", "space_group": "P6/mmm", "share_of_atoms": 0.75, "formation_energy_eV_per_atom": -0.947, "structure_is_by_analogy": true}, {"formula": "PtAl", "space_group": "P2_13", "share_of_atoms": 0.25, "formation_energy_eV_per_atom": -1.11, "structure_is_from": "the Materials Project"}], "energy_above_that_mixture_meV_per_atom": 117}, "notes_on_the_results": {"notes": ["No lower state came from starting with parallel spins."]}, "run_times": {"relaxation_and_ground_state": ["The learned potential PET-MAD, first guess at the structure, which DFT may not use (8 atoms): 10 s on 4 vCPUs (AMD EPYC).", "Our DFT code, r²SCAN single point, 5 runs (8 atoms): from 9 s (256 k-points, light settings) to 19 s (722 k-points) on 4 vCPUs (Intel Xeon), summing to 70 s.", "Our DFT code, r²SCAN relaxation, 2 runs (8 atoms): 7 s (722 k-points, 4 steps) and 9 s (338 k-points, 6 steps) on 16 vCPUs.", "Our DFT code, r²SCAN single point with band energies (8 atoms, 392 k-points, bands at 156 k-points): 17 s on 16 vCPUs (Intel Xeon).", "Our DFT code, r²SCAN single point with density of states (8 atoms, 196 k-points, 1,568-point k-mesh for the density of states): 17 s on 4 vCPUs (Intel Xeon).", "Our DFT code, r²SCAN+SOC single point with density of states (8 atoms, 196 k-points, 1,568-point k-mesh for the density of states): 28 s on 16 vCPUs (Intel Xeon).", "Together these used 23 vCPU-minutes."]}}